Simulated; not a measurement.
{"formula": "HgZn2Te3", "space_group": "Cc", "property": "point defect", "of": {"defect": "Li on Hg's site"}, "method": {"name": "HSE06 supercell at one k-point, with the atoms held where r²SCAN+rVV10 left them after a search in PBEsol, and corrected for its size", "program": "VASP 6.6.1, with our DFT code for the band gap and the permittivities, and pydefect 0.10.1 for the correction"}, "notes": ["Charges from +1 to −1 were calculated, in a supercell of 48 atoms whose images lie 11.6 Å apart. There, at one mean-value k-point, away from Γ, VASP relaxed eight defect structures with PBEsol, and then, with r²SCAN+rVV10, the best at each charge that the defect held. A relaxation stops, often at its first step in the second functional, once it is predicted to gain under 4 meV more in the first or 8 meV in the second, and that gain is counted. One that runs out of steps may have up to 50 meV left. The size correction (after Kumagai and Oba) uses a static permittivity of 13.3 to 13.6 by axis.", "Only the nearest neighbours are listed, so longer bonds may be left out.", "A shallow level's depth isn't the hybrid's own, since the model takes its mass and permittivity from the study in r²SCAN.", "The remaining notes are on the crystal's structure and ground state.", "Without spin–orbit coupling, a narrow gap in r²SCAN+rVV10 of a compound of Sb, Te, Hg or Tl can be too wide as well as too narrow.", "With spin–orbit coupling a gap in r²SCAN+rVV10 is usually too narrow, so it needn't be nearer the real one than the gap without."], "caution": "Some of these results are doubtful; see the notes after them.", "values": {"host_band_gap_eV": 1.44, "stable_charges": [0, -1], "transition_levels": [{"charges": "0/-1", "above_valence_band_eV": 0.03, "below_conduction_band_eV": 1.41, "kind": "shallow acceptor"}]}, "structure": {"cell": {"a": 7.609, "b": 13.22, "c": 7.603, "beta": 109.23}, "sites": [["Hg", "4a", 0, 0.0868, 0], ["Zn", "4a", 0.0021, 0.2538, 0.5027], ["Zn", "4a", 0.0018, 0.417, 0.0013], ["Te", "4a", 0.1088, 0.418, 0.3689], ["Te", "4a", 0.1344, 0.2604, 0.871], ["Te", "4a", 0.1372, 0.0925, 0.3911]], "relaxed_in": "r²SCAN+rVV10", "starting_structure": "a calculated one from the Alexandria database"}, "ground_state": {"method": "r²SCAN+rVV10", "program": "our DFT code", "energy_above_hull_meV_per_atom": 4, "magnetic_order": "none"}, "notes_on_the_results": {"notes": ["VASP then ran HSE06 on two of the defect's structures and on the perfect cell, with the atoms held. Those are the states that were stable in r²SCAN or might become so, and the hybrid hasn't tested any other charge. The valence-band top is the perfect cell's highest level, moved by r²SCAN's step from its k-point to the true top, and the gap of 1.4 eV is HSE06's by our DFT code. These values leave out spin–orbit coupling, which narrows the ground state's gap by 0.26 eV.", "As the Fermi level rises through the gap, the defect's charge goes from 0 to −1. (0/−1) is shallow: no deeper state of its hole was found, and a hydrogen-like model with a calculated band mass of 0.38 free-electron masses binds it by roughly 0.029 eV. No positive state was found to be stable in the gap.", "Counting from the valence-band top, the study from r²SCAN+rVV10's energies, in the same gap, has (0/−1) shallow, about 0.029 eV from the valence-band top by a hydrogen-like model.", "At a charge of −1, it has 4 Te at 2.70 Å, where Hg had 4 Te at 2.81 Å.", "In HSE06 some of the charge is in a band at a charge of 0, so that state is left out.", "These further numbers aren't settled. A state at a charge of 0 isn't counted, since some of the charge is in a band. If it is counted, then by HSE06's own states, at 0 and −1, (0/−1) lies 0.13 eV above the valence-band top. The energy of so spread a hole depends on the cell. At its one k-point, the perfect crystal's highest filled level lies 0.08 eV below the valence-band top, and the hole gains up to 0.09 eV by exchange with itself."], "on_the_method": {"known_error": "Only two deep acceptors' levels were checked, which were 0.06 and 0.13 eV deeper than measured."}}, "run_times": {"this_property": ["Our DFT code, r²SCAN single point, 2 runs (12 atoms): 9 s (3×3×3 k-mesh) and 48 s (5×5×5 k-mesh) on 4 vCPUs.", "Our DFT code, r²SCAN single point with band energies (12 atoms, 4×4×4 k-mesh, bands at 94 k-points): 43 s on 4 vCPUs (Intel Xeon 6975P-C).", "Our DFT code, r²SCAN single point with band energies (12 atoms, 4×4×4 k-mesh, bands at 5 k-points): 3 s on one H100 GPU.", "Our DFT code, HSE06 single point (12 atoms, 36 k-points): 3.5 min on 16 vCPUs (Intel Xeon).", "Our DFT code, r²SCAN single point with band energies (12 atoms, 4×4×4 k-mesh, bands at 4 k-points): 14 s on 4 vCPUs (AMD EPYC 9R45).", "Our DFT code, r²SCAN DFPT Γ-point phonons, permittivity and Born charges with their ground state (12 atoms, 4×4×4 k-mesh, further k-points of its own for the field's response): 18 min on 4 vCPUs (Intel Xeon 6975P-C).", "pydefect, finite-size charge corrections, 8 runs: 2 to 3 s each on 4 vCPUs (AMD EPYC), summing to 17 s.", "Its runs, timed or not, include those on the perfect crystal, and the semilocal search for the defect's structures."]}}